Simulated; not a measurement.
{"series": "Capture at the (0/-1) level of In_Ga in β-Ga₂O₃, alone and with a neighbouring defect", "what_changes": "the neighbour", "about": "These values are gathered from the members' own records, and the series may have further members that aren't given here. A pair of members is compared in the methods that have both. The methods disagree on it if two put it in opposite orders, each by more than any stated margin, and it's otherwise too close to tell if one is within that margin. Signs are counted likewise. A percentage is null where the mean size is within the margin. Agreement between methods doesn't show that they're right.", "quantities": [{"quantity": "the level above the valence band, in eV", "methods_and_checks": ["DFT, in supercells of 120 to 224 sites, with the screened hybrid HSE06, r²SCAN with 1/ε∞ of exact exchange (DD-r²SCAN), the middle-range hybrid HISS and plain r²SCAN. Each has its own band edges and its own curves, along the line between the two charges' minima. A small v is a vacancy. HSE06's levels passed their lab check, missing 55 measured ones, mostly in Si, Ge and GaN, by 0.13 eV on average (10% of the gap), while HISS's and r²SCAN's failed it. HSE06's differences within a host missed by 0.14 eV, nearly their own mean size, its only three in oxides were about 0.4 eV too shallow, and no gate oxide or silicon nitride was checked."], "members": [{"member": "In_Ga–v_Ga", "note": "It lies on site 1 of Ga's 2 kinds (4 O at a mean 1.84 Å in the crystal) and site 2 of Ga's 2 kinds (6 O at a mean 2.00 Å in the crystal). Its own record has further notes. The search for starts, in HSE06 or r²SCAN, met a state well under its own lowest In_Ga–v_Ga(0), at this charge or another, in which the host had rearranged further or another defect had formed. That state wasn't taken as a start.", "HSE06": 1.18, "DD-r²SCAN": 1.91, "HISS": 1.71}, {"member": "In_Ga–Li_Ga", "note": "It lies on site 1 of Ga's 2 kinds (4 O at a mean 1.84 Å in the crystal) and site 2 of Ga's 2 kinds (6 O at a mean 2.00 Å in the crystal). Its own record has further notes.", "HSE06": 1.37, "DD-r²SCAN": 1.74, "HISS": 1.84, "r²SCAN": 0.25}, {"member": "Be_Ga–In_Ga", "note": "It lies on site 1 of Ga's 2 kinds (4 O at a mean 1.84 Å in the crystal) and site 2 of Ga's 2 kinds (6 O at a mean 2.00 Å in the crystal). Its own record has further notes.", "HSE06": 1.17, "HISS": 1.82, "r²SCAN": 0.42}, {"member": "C_O–In_Ga", "note": "It lies on site 2 of Ga's 2 kinds (6 O at a mean 2.00 Å in the crystal) and site 3 of O's 3 kinds (3 Ga at a mean 1.87 Å in the crystal). Its own record has further notes.", "HSE06": 3.74, "DD-r²SCAN": 4.2, "HISS": 4.3, "r²SCAN": 2.65}, {"member": "In_Ga–O_i", "note": "It lies on site 2 of Ga's 2 kinds (6 O at a mean 2.00 Å in the crystal). -1 is never the stable charge. Its own record has further notes.", "HSE06": 3.17, "DD-r²SCAN": 3.76, "HISS": 3.88, "r²SCAN": 2.1}, {"member": "In_Ga–Mg_Ga", "note": "It lies on site 2 of Ga's 2 kinds (6 O at a mean 2.00 Å in the crystal) and site 2 of Ga's 2 kinds (6 O at a mean 2.00 Å in the crystal).", "HSE06": 0.81, "DD-r²SCAN": 1.6, "HISS": 1.43, "r²SCAN": 0.22}, {"member": "Ca_Ga–In_Ga", "note": "It lies on site 2 of Ga's 2 kinds (6 O at a mean 2.00 Å in the crystal) and site 2 of Ga's 2 kinds (6 O at a mean 2.00 Å in the crystal).", "HSE06": 0.78, "DD-r²SCAN": 1.57, "HISS": 1.4}, {"member": "Fe_Ga–In_Ga", "note": "It lies on site 2 of Ga's 2 kinds (6 O at a mean 2.00 Å in the crystal) and site 2 of Ga's 2 kinds (6 O at a mean 2.00 Å in the crystal). It's outside the gap in r²SCAN.", "HSE06": 3.73, "DD-r²SCAN": 4.53, "HISS": 4.05, "r²SCAN": 3.14}, {"member": "In_Ga–Zn_Ga", "note": "It lies on site 1 of Ga's 2 kinds (4 O at a mean 1.84 Å in the crystal) and site 2 of Ga's 2 kinds (6 O at a mean 2.00 Å in the crystal). Its own record has further notes.", "HSE06": 0.97, "DD-r²SCAN": 1.78, "HISS": 1.61, "r²SCAN": 0.38}]}, {"quantity": "the mean of the two charges' relaxation energies, in eV", "methods_and_checks": ["DFT, in supercells of 120 to 224 sites, with the screened hybrid HSE06, r²SCAN with 1/ε∞ of exact exchange (DD-r²SCAN), the middle-range hybrid HISS and plain r²SCAN. Each has its own band edges and its own curves, along the line between the two charges' minima. A small v is a vacancy. These missed their lab check: 20 in HSE06, mostly in GaN, were too large by 0.17 eV on average (53% of their mean), as an offset and not a factor, though changes within a host were good to 28%."], "members": [{"member": "In_Ga–v_Ga", "note": "It lies on site 1 of Ga's 2 kinds (4 O at a mean 1.84 Å in the crystal) and site 2 of Ga's 2 kinds (6 O at a mean 2.00 Å in the crystal). Its own record has further notes. r²SCAN's rests on an extended curve.", "HSE06": 1.23, "DD-r²SCAN": 1.4, "HISS": 1.49}, {"member": "In_Ga–Li_Ga", "note": "It lies on site 1 of Ga's 2 kinds (4 O at a mean 1.84 Å in the crystal) and site 2 of Ga's 2 kinds (6 O at a mean 2.00 Å in the crystal). Its own record has further notes. HSE06's, DD-r²SCAN's, HISS's and r²SCAN's rest on an extended curve. In r²SCAN the relaxation energy of In_Ga–Li_Ga(0) is from a calculated point that the curves leave out, where the carrier has partly spread.", "HSE06": 3.37, "DD-r²SCAN": 3.84, "HISS": 4.22}, {"member": "Be_Ga–In_Ga", "note": "It lies on site 1 of Ga's 2 kinds (4 O at a mean 1.84 Å in the crystal) and site 2 of Ga's 2 kinds (6 O at a mean 2.00 Å in the crystal). Its own record has further notes. r²SCAN's rests on an extended curve.", "HSE06": 1.26, "DD-r²SCAN": 1.5, "HISS": 1.59, "r²SCAN": 0.81}, {"member": "C_O–In_Ga", "note": "It lies on site 2 of Ga's 2 kinds (6 O at a mean 2.00 Å in the crystal) and site 3 of O's 3 kinds (3 Ga at a mean 1.87 Å in the crystal). Its own record has further notes. HSE06's, DD-r²SCAN's, HISS's and r²SCAN's rest on an extended curve.", "HSE06": 2.19}, {"member": "In_Ga–O_i", "note": "It lies on site 2 of Ga's 2 kinds (6 O at a mean 2.00 Å in the crystal). -1 is never the stable charge. Its own record has further notes. HSE06's, DD-r²SCAN's, HISS's and r²SCAN's rest on an extended curve."}, {"member": "In_Ga–Mg_Ga", "note": "It lies on site 2 of Ga's 2 kinds (6 O at a mean 2.00 Å in the crystal) and site 2 of Ga's 2 kinds (6 O at a mean 2.00 Å in the crystal). HSE06's and r²SCAN's rest on an extended curve.", "HSE06": 1.12, "DD-r²SCAN": 1.34, "HISS": 1.44, "r²SCAN": 0.42}, {"member": "Ca_Ga–In_Ga", "note": "It lies on site 2 of Ga's 2 kinds (6 O at a mean 2.00 Å in the crystal) and site 2 of Ga's 2 kinds (6 O at a mean 2.00 Å in the crystal). HSE06's and r²SCAN's rest on an extended curve.", "HSE06": 1.11, "DD-r²SCAN": 1.33, "HISS": 1.41, "r²SCAN": 0.38}, {"member": "Fe_Ga–In_Ga", "note": "It lies on site 2 of Ga's 2 kinds (6 O at a mean 2.00 Å in the crystal) and site 2 of Ga's 2 kinds (6 O at a mean 2.00 Å in the crystal). r²SCAN's rests on an extended curve.", "HSE06": 0.95, "DD-r²SCAN": 1.02, "HISS": 1.06}, {"member": "In_Ga–Zn_Ga", "note": "It lies on site 1 of Ga's 2 kinds (4 O at a mean 1.84 Å in the crystal) and site 2 of Ga's 2 kinds (6 O at a mean 2.00 Å in the crystal). Its own record has further notes. r²SCAN's rests on an extended curve.", "DD-r²SCAN": 1.33, "HISS": 1.42, "r²SCAN": 0.5}]}, {"quantity": "the classical barrier to capturing an electron, in eV, where the level is in the gap and the curves give one under 2.5", "methods_and_checks": ["DFT, in supercells of 120 to 224 sites, with the screened hybrid HSE06, r²SCAN with 1/ε∞ of exact exchange (DD-r²SCAN), the middle-range hybrid HISS and plain r²SCAN. Each has its own band edges and its own curves, along the line between the two charges' minima. A small v is a vacancy. These missed their lab check: half of 16 in HSE06 were 0.12 to 2.3 eV where the measured activation energy is under 0.09, so a high one doesn't show that the real capture is slow."], "members": [{"member": "In_Ga–v_Ga", "note": "It lies on site 1 of Ga's 2 kinds (4 O at a mean 1.84 Å in the crystal) and site 2 of Ga's 2 kinds (6 O at a mean 2.00 Å in the crystal). Its own record has further notes. HSE06's, DD-r²SCAN's, HISS's and r²SCAN's rest on an extended curve."}, {"member": "In_Ga–Li_Ga", "note": "It lies on site 1 of Ga's 2 kinds (4 O at a mean 1.84 Å in the crystal) and site 2 of Ga's 2 kinds (6 O at a mean 2.00 Å in the crystal). Its own record has further notes. DD-r²SCAN's rests on an extended curve."}, {"member": "Be_Ga–In_Ga", "note": "It lies on site 1 of Ga's 2 kinds (4 O at a mean 1.84 Å in the crystal) and site 2 of Ga's 2 kinds (6 O at a mean 2.00 Å in the crystal). Its own record has further notes."}, {"member": "C_O–In_Ga", "note": "It lies on site 2 of Ga's 2 kinds (6 O at a mean 2.00 Å in the crystal) and site 3 of O's 3 kinds (3 Ga at a mean 1.87 Å in the crystal). Its own record has further notes. DD-r²SCAN's and r²SCAN's rest on an extended curve."}, {"member": "In_Ga–O_i", "note": "It lies on site 2 of Ga's 2 kinds (6 O at a mean 2.00 Å in the crystal). -1 is never the stable charge. Its own record has further notes. HSE06's rests on an extended curve."}, {"member": "In_Ga–Mg_Ga", "note": "It lies on site 2 of Ga's 2 kinds (6 O at a mean 2.00 Å in the crystal) and site 2 of Ga's 2 kinds (6 O at a mean 2.00 Å in the crystal). r²SCAN's rests on an extended curve."}, {"member": "Ca_Ga–In_Ga", "note": "It lies on site 2 of Ga's 2 kinds (6 O at a mean 2.00 Å in the crystal) and site 2 of Ga's 2 kinds (6 O at a mean 2.00 Å in the crystal)."}, {"member": "Fe_Ga–In_Ga", "note": "It lies on site 2 of Ga's 2 kinds (6 O at a mean 2.00 Å in the crystal) and site 2 of Ga's 2 kinds (6 O at a mean 2.00 Å in the crystal).", "HSE06": 0.06, "DD-r²SCAN": 0.0, "HISS": 0.02}, {"member": "In_Ga–Zn_Ga", "note": "It lies on site 1 of Ga's 2 kinds (4 O at a mean 1.84 Å in the crystal) and site 2 of Ga's 2 kinds (6 O at a mean 2.00 Å in the crystal). Its own record has further notes."}]}, {"quantity": "the classical barrier to capturing a hole, in eV, where the level is in the gap and the curves give one under 2.5", "methods_and_checks": ["DFT, in supercells of 120 to 224 sites, with the screened hybrid HSE06, r²SCAN with 1/ε∞ of exact exchange (DD-r²SCAN), the middle-range hybrid HISS and plain r²SCAN. Each has its own band edges and its own curves, along the line between the two charges' minima. A small v is a vacancy. These missed their lab check: half of 16 in HSE06 were 0.12 to 2.3 eV where the measured activation energy is under 0.09, so a high one doesn't show that the real capture is slow."], "members": [{"member": "In_Ga–v_Ga", "note": "It lies on site 1 of Ga's 2 kinds (4 O at a mean 1.84 Å in the crystal) and site 2 of Ga's 2 kinds (6 O at a mean 2.00 Å in the crystal). Its own record has further notes. HSE06's, DD-r²SCAN's, HISS's and r²SCAN's rest on an extended curve.", "HSE06": 0.0, "DD-r²SCAN": 0.08, "HISS": 0.04, "r²SCAN": 0.01}, {"member": "In_Ga–Li_Ga", "note": "It lies on site 1 of Ga's 2 kinds (4 O at a mean 1.84 Å in the crystal) and site 2 of Ga's 2 kinds (6 O at a mean 2.00 Å in the crystal). Its own record has further notes."}, {"member": "Be_Ga–In_Ga", "note": "It lies on site 1 of Ga's 2 kinds (4 O at a mean 1.84 Å in the crystal) and site 2 of Ga's 2 kinds (6 O at a mean 2.00 Å in the crystal). Its own record has further notes. HSE06's, DD-r²SCAN's, HISS's and r²SCAN's rest on an extended curve.", "HSE06": 0.0, "DD-r²SCAN": 0.08, "HISS": 0.01, "r²SCAN": 0.02}, {"member": "C_O–In_Ga", "note": "It lies on site 2 of Ga's 2 kinds (6 O at a mean 2.00 Å in the crystal) and site 3 of O's 3 kinds (3 Ga at a mean 1.87 Å in the crystal). Its own record has further notes. HSE06's is not found, as the level stops moving."}, {"member": "In_Ga–O_i", "note": "It lies on site 2 of Ga's 2 kinds (6 O at a mean 2.00 Å in the crystal). -1 is never the stable charge. Its own record has further notes.", "r²SCAN": 0.01}, {"member": "In_Ga–Mg_Ga", "note": "It lies on site 2 of Ga's 2 kinds (6 O at a mean 2.00 Å in the crystal) and site 2 of Ga's 2 kinds (6 O at a mean 2.00 Å in the crystal). HSE06's, DD-r²SCAN's, HISS's and r²SCAN's rest on an extended curve.", "HSE06": 0.0, "DD-r²SCAN": 0.02, "HISS": 0.0, "r²SCAN": 0.02}, {"member": "Ca_Ga–In_Ga", "note": "It lies on site 2 of Ga's 2 kinds (6 O at a mean 2.00 Å in the crystal) and site 2 of Ga's 2 kinds (6 O at a mean 2.00 Å in the crystal). HSE06's, DD-r²SCAN's, HISS's and r²SCAN's rest on an extended curve.", "HSE06": 0.01, "DD-r²SCAN": 0.02, "HISS": 0.0, "r²SCAN": 0.02}, {"member": "Fe_Ga–In_Ga", "note": "It lies on site 2 of Ga's 2 kinds (6 O at a mean 2.00 Å in the crystal) and site 2 of Ga's 2 kinds (6 O at a mean 2.00 Å in the crystal)."}, {"member": "In_Ga–Zn_Ga", "note": "It lies on site 1 of Ga's 2 kinds (4 O at a mean 1.84 Å in the crystal) and site 2 of Ga's 2 kinds (6 O at a mean 2.00 Å in the crystal). Its own record has further notes. HSE06's, DD-r²SCAN's, HISS's and r²SCAN's rest on an extended curve.", "HSE06": 0.0, "DD-r²SCAN": 0.07, "HISS": 0.02, "r²SCAN": 0.0}]}]}